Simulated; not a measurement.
{"formula": "Sr4Mo3O10", "space_group": "Immm", "property": "plasma frequency and Fermi velocity", "method": {"name": "r²SCAN+U (U = 2.7 eV on Mo)", "program": "The DFT code and BoltzTraP2 26.3.1", "known_error": "In our tests on 28 metals, its plasma frequencies missed the measured ones by 13% in the median and were mostly too high, most of all in the magnets Fe and FeSn, at 1.7 and 2.6 times the measured."}, "notes": ["BoltzTraP2 interpolated the bands from 1026 irreducible k-points. The sums over the Fermi surface are at 300 K, without spin–orbit coupling. The plasma frequency is Drude's, unscreened. All electrons are taken to have one mean free path λ, which isn't calculated. Correlations that make electrons heavier are left out.", "These figures depend on the U, and this method can leave a real Mott insulator metallic.", "These are the figures of the magnetic order that is given, and can change much with that order.", "The remaining notes are on the crystal's structure and ground state.", "r²SCAN+U can choose the wrong magnetic order, or give one to a crystal that really has none.", "With a U, an order of the d orbitals can distort a crystal far more than it really does."], "caution": "Some of these results are doubtful; see the notes after them.", "structure": {"cell": {"a": 3.901, "b": 4.053, "c": 28.985}, "sites": [["Sr", "4i", 0, 0, 0.2955], ["Sr", "4i", 0, 0, 0.4299], ["Mo", "2a", 0, 0, 0], ["Mo", "4i", 0, 0, 0.1411], ["O", "2b", 0, 0.5, 0.5], ["O", "2d", 0.5, 0, 0.5], ["O", "4i", 0, 0, 0.0701], ["O", "4i", 0, 0, 0.2121], ["O", "4j", 0.5, 0, 0.1403], ["O", "4j", 0.5, 0, 0.3598]], "relaxed_in": "r²SCAN+U (U = 2.7 eV on Mo)", "starting_structure": "a calculated one from the Alexandria database"}, "values": {"plasma_frequency_eV": 2.74, "rms_fermi_velocity_1e5_m_per_s": 5.77, "resistivity_times_mean_free_path_1e-16_ohm_m2": 37.9, "lowest_plasma_frequency_eV": 0.11, "highest_plasma_frequency_eV": 4.74, "resistivity_times_mean_free_path_along_best_axis_1e-16_ohm_m2": 12.6, "resistivity_times_mean_free_path_along_worst_axis_1e-16_ohm_m2": null}, "ground_state": {"method": "r²SCAN+U", "program": "dft", "energy_above_hull_meV_per_atom": 26, "magnetic_order": "antiferromagnetic", "kind_of_order_is_decided_in_this_method": false}, "notes_on_the_results": {"notes": ["The plasma frequency is 4.74 eV along a, 0.16 along c and 0.11 along b, with a root mean square of 2.74. On their own k-mesh, these sums have 0.12 states per eV and atom at the Fermi level.", "The resistivity times λ is 12.6 × 10⁻¹⁶ Ω m² along a, 9600 along c and 23000 along b, with a harmonic mean of 37.9. A product of over 999 isn't given as a value, since it is only rough, and the k-mesh's noise can make it far too low.", "A plasma frequency under 0.2 eV may be mostly the k-mesh's noise.", "Its free electrons move almost only along one direction. Such a metal often opens a gap by a Peierls distortion, which needs a larger cell or less symmetry than the relaxation allows.", "The remaining notes are on the crystal's structure and ground state.", "The crystal's relaxation began in space group I4/mmm with 17 atoms in the primitive cell, and didn't keep that symmetry.", "The crystal lies 26 meV per atom above another structure of this formula, one built by analogy with a form of Sr₄Zr₃O₁₀, in space group Pbca.", "The magnetic order is in doubt, since the runs that ranked the orders may have filled the orbitals differently.", "The crystal comes out as a metal with its U, which suits insulators: a U favours moments, and an order of charges or orbitals that would open a gap can be missed."]}, "run_times": {"this_property": ["r²SCAN+U single point with band energies, 9 runs (34 atoms, 225 k-points, spin-polarised): from 85 s (bands at 59 k-points) to 3.1 min (bands at 403 k-points) on 16 vCPUs (AMD EPYC), summing to 22 min.", "BoltzTraP2, band interpolation and Boltzmann transport, 4 runs (34 atoms, 14 bands): from 3 s (59 irreducible k-points) to 4 s (1,026 irreducible k-points) on 4 vCPUs (AMD EPYC), summing to 15 s.", "Together these used 5.8 vCPU-hours."]}}